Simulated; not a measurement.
{"formula": "Sr2PdCu3Ga4", "space_group": "P-4m2", "property": "orbital make-up of the electronic states", "method": {"name": "r²SCAN, with Löwdin's projections of the states", "program": "our DFT code", "known_error": "In our tests on 61 crystals, our DFT code and VASP agreed within 0.05 eV on a centre and 1 point on a share nine times in ten, but another choice of orbitals often changes a share by 10 to 60% of itself, and typically moves a centre by 0.1 eV, or by 0.3 for an early metal's d and 0.7 for a metal's p."}, "notes": ["Our DFT code projects the states on free atoms' orbitals, made orthogonal by Löwdin's method, and our own script averages over energy, so counts and shares are approximate.", "A shell's centre is the mean energy of the middle 80% of its filled states, over all its element's atoms, and its marks are the means around their 10% and 90% points. Its count includes its share of the bonds, so a formally empty shell has one too.", "Energies are from the Fermi level, and states are counted down to −12 eV, or −17 for Ga 4s and Ga 4p. A shell may have gaps between its marks, so its centre is a mean and needn't be a level. Weight in a distant band can pull a mark far out, and the centre too.", "Densities of states are of both spins, and are converged to about 5%, except beside narrow peaks and in dips. Those at the Fermi level are averaged over about 0.1 eV, so beside a steep edge they take in its tail.", "The rest of the states lies in shells that aren't named, such as most elements' outer s, or in no orbital, as between the atoms. Most metals' empty p shells aren't projected on, so their neighbours' counts and shares take in part of that weight.", "The empty d shell of Sr is projected on for the shares, and not for the counts.", "The d shell of Sr is wide enough to take in part of the neighbours' states, so its weight at the Fermi level can be too high."], "values": {"filled_shells": {"Pd 4d": {"electrons_per_atom": 9.3, "centre_eV": -3.4, "lower_mark_eV": -4.7, "upper_mark_eV": -2.1}, "Cu 3d": {"electrons_per_atom": 9.7, "centre_eV": -3.18, "lower_mark_eV": -3.8, "upper_mark_eV": -2.5}, "Ga 4s": {"electrons_per_atom": 1.4, "centre_eV": -6.2, "lower_mark_eV": -8.4, "upper_mark_eV": -1.6}, "Ga 4p": {"electrons_per_atom": 2.5, "centre_eV": -2.44, "lower_mark_eV": -5.8, "upper_mark_eV": -0.3}}, "states_at_the_fermi_level_per_eV_per_atom": 0.49, "mean_states_per_eV_per_atom_in_ranges_from_the_fermi_level": {"−1.5 to 0 eV": 0.46, "−0.3 to 0 eV": 0.48, "0 to 0.3 eV": 0.47, "0 to 1.5 eV": 0.39}, "shares_at_the_fermi_level_percent": {"Ga 4p": 53, "Sr 4d": 22, "Cu 3d": 7, "Pd 4d": 5, "Ga 4s": 4, "the rest": 9}, "states_at_the_fermi_level_per_eV_per_atom_of_its_element": {"Sr 4d": 0.53, "Pd 4d": 0.25, "Cu 3d": 0.12, "Ga 4s": 0.051, "Ga 4p": 0.64}}, "structure": {"cell": {"a": 4.287, "c": 10.358}, "sites": [["Sr", "2g", 0, 0.5, 0.2513], ["Pd", "1a", 0, 0, 0], ["Cu", "1b", 0.5, 0.5, 0], ["Cu", "2g", 0, 0.5, 0.6285], ["Ga", "1c", 0.5, 0.5, 0.5], ["Ga", "1d", 0, 0, 0.5], ["Ga", "2g", 0, 0.5, 0.8756]], "relaxed_in": "r²SCAN", "starting_structure": "a calculated one from the Alexandria database"}, "ground_state": {"method": "r²SCAN", "program": "our DFT code", "energy_above_hull_meV_per_atom": 51, "magnetic_order": "none"}, "notes_on_the_results": {"notes": ["Within 1.5 eV of the Fermi level the density of states, per eV and atom and averaged over about 0.1 eV, is highest (0.53) at −0.75 eV. Within 1.5 eV of the Fermi level it is lowest (0.32) at +1.30 eV."]}, "run_times": {"this_property": ["Our DFT code, r²SCAN single point with density of states, 2 runs (10 atoms, 256 k-points, 1,575-point k-mesh for the density of states): 31 to 43 s each on 16 vCPUs (AMD EPYC).", "Of these, the runs added for the analysis of the shells (methods run: r²SCAN) used 8.3 vCPU-minutes.", "Of these, the runs added for the analysis of the Fermi level (methods run: r²SCAN) used 11 vCPU-minutes.", "A calculation may also rest on runs that weren't added for it."]}}